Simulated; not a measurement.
{"formula": "ZrGe", "space_group": "Pnma", "property": "shifts of the vibrations at Γ with pressure", "method": {"name": "harmonic modes at Γ, from force constants by perturbation theory in r²SCAN, in cells with 2% less and more volume, with the shape and atoms relaxed", "program": "The DFT code, with our own scripts for the modes and their slopes", "known_error": "In our only test on a metal, Sb, the slope was nearly twice the measured one, while in 14 insulators without moments, half of 62 measured slopes, all under 10 cm⁻¹ per GPa, were met within 0.4."}, "notes": ["A Grüneisen parameter is −d ln ν/d ln V, and a slope is that times the frequency over the bulk modulus, both at zero pressure and 0 K.", "In our tests, two codes' Grüneisen parameters differed by up to 0.15 for lines above 170 cm⁻¹, and mostly by up to 0.4 for those from 90 to 150, and none under 90 was compared. For a line near 90 cm⁻¹ that pressure softens fast, they were −5.9 and −4.4.", "The k-points can move a metal's low modes far: in our tests a denser mesh raised one by half in one metal, and made a large imaginary one real in another."], "caution": "Some of these results are doubtful; see the notes after them.", "values": {"highest_mode_slope_cm-1_per_GPa": 3.7, "highest_mode_gruneisen_parameter": 1.9, "least_gruneisen_parameter_of_modes_from_50_cm-1": 1.2, "modes": [{"frequency_cm-1": 104, "symmetry": "Ag", "allowed_in": "Raman", "gruneisen_parameter": 1.9, "slope_cm-1_per_GPa": 1.5, "kinetic_energy_and_motion": "Zr 51%, Ge 49%"}, {"frequency_cm-1": 110, "symmetry": "B3u", "allowed_in": "infrared", "gruneisen_parameter": 1.2, "slope_cm-1_per_GPa": 1.0, "kinetic_energy_and_motion": "Ge 65%, Zr 35%"}, {"frequency_cm-1": 141, "symmetry": "Ag", "allowed_in": "Raman", "gruneisen_parameter": 2.3, "slope_cm-1_per_GPa": 2.5, "kinetic_energy_and_motion": "Zr 60%, Ge 40%"}, {"frequency_cm-1": 180, "symmetry": "B2g", "allowed_in": "Raman", "gruneisen_parameter": 1.86, "slope_cm-1_per_GPa": 2.5, "kinetic_energy_and_motion": "Zr 83%, Ge 17%"}, {"frequency_cm-1": 199, "symmetry": "B2g", "allowed_in": "Raman", "gruneisen_parameter": 1.51, "slope_cm-1_per_GPa": 2.3, "kinetic_energy_and_motion": "Ge 85%"}, {"frequency_cm-1": 211, "symmetry": "B3g", "allowed_in": "Raman", "gruneisen_parameter": 2.01, "slope_cm-1_per_GPa": 3.2, "kinetic_energy_and_motion": "Ge 100%"}, {"frequency_cm-1": 226, "symmetry": "Ag", "allowed_in": "Raman", "gruneisen_parameter": 1.7, "slope_cm-1_per_GPa": 2.9, "kinetic_energy_and_motion": "Zr 60%, Ge 40%; stretches Zr–Ge"}, {"frequency_cm-1": 236, "symmetry": "Ag", "allowed_in": "Raman", "gruneisen_parameter": 1.69, "slope_cm-1_per_GPa": 3.0, "kinetic_energy_and_motion": "Ge 71%, Zr 29%; stretches Zr–Ge"}, {"frequency_cm-1": 248, "symmetry": "B2g", "allowed_in": "Raman", "gruneisen_parameter": 1.86, "slope_cm-1_per_GPa": 3.5, "kinetic_energy_and_motion": "Ge 53%, Zr 47%; stretches Zr–Ge"}, {"frequency_cm-1": 256, "symmetry": "B1g", "allowed_in": "Raman", "gruneisen_parameter": 1.9, "slope_cm-1_per_GPa": 3.7, "kinetic_energy_and_motion": "Ge 60%, Zr 40%; stretches Zr–Ge"}], "other_modes_as_cm-1_and_gruneisen_parameter": [[105, 2.5], [131, 1.9], [164, 2.1], [168, 1.9], [172, 1.56], [172, 1.59], [199, 1.8], [220, 1.62], [222, 1.72], [229, 1.51], [248, 1.71]], "bulk_modulus_GPa": 132, "percent_change_of_axes_for_1_percent_of_volume": {"a": 0.34, "b": 0.36, "c": 0.3}}, "structure": {"cell": {"a": 7.102, "b": 3.916, "c": 5.408}, "sites": [["Zr", "4c", 0.1773, 0.25, 0.1314], ["Ge", "4c", 0.0476, 0.25, 0.6532]], "relaxed_in": "r²SCAN", "starting_structure": "a calculated one from the Materials Project"}, "ground_state": {"method": "r²SCAN", "program": "dft", "energy_above_hull_meV_per_atom": 0, "magnetic_order": "none"}, "notes_on_the_results": {"notes": ["If it's really a metal, free electrons largely hide the infrared lines.", "A separate calculation of its harmonic spectrum, by frozen waves, found no imaginary mode at its own wavevectors."]}, "run_times": {"this_property": ["r²SCAN relaxation in a fixed cell, 6 runs (8 atoms, 600 k-points): from 8 s (1 step) to 43 s (5 steps) on 16 vCPUs, summing to 2.7 min.", "r²SCAN DFPT Γ-point phonons with their ground state, 3 runs (8 atoms, 600 k-points): 4.9 to 8.1 min each on 16 vCPUs, summing to 21 min.", "Together these used 6.3 vCPU-hours."]}}